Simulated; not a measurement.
{"series": "Wet etching by H₃PO₄, with no further water molecules: Si–OSiH₃, with OH or OSiH₃ on the centre", "what_changes": "the number of OSiH₃ groups on the centre", "about": "These values are gathered from the members' own records, and the series may have further members that aren't given here. A pair of members is compared in the methods that have both. The methods disagree on it if two put it in opposite orders, each by more than any stated margin, and it's otherwise too close to tell if one is within that margin. Signs are counted likewise. A percentage is null where the mean size is within the margin. Agreement between methods doesn't show that they're right.", "quantities": [{"quantity": "the free-energy barrier at 25 °C, in kJ/mol, as the largest rise from the separate reactants, their complex or an intermediate", "methods_and_checks": ["Each cluster is a free molecule, whose name gives the bond that breaks after a dash, or as atoms 1 and 2 of its SMILES, and one step's rate isn't a film's etch rate. The functionals' values are def2-TZVPD single points by PySCF 2.15.1, in SMD water unless another continuum is named, on B3LYP-D4's structures, which a learned potential proposed, and with B3LYP-D4's vibrations. Any CCSD(T) is Psi4 1.11's DLPNO, with MP2's correction to the basis limit and ωB97M-V's solvation. The separate reactants are the cluster alone, and the etchant with its waters, each at 1 mol/L but for water, which is pure. Every method's barrier is along the path whose top is the lowest found by ωB97M-V, though it may start from a minimum beside that path, and every method's highest free energy is on that same path, which needn't be the lowest by the other methods. These calculations missed their check against measurements. ωB97M-V's barriers are 13 kJ/mol (17%) off on average for molecules in water, and order 49 of 53 clearly different pairs rightly, but its differences are about as far off as the measured ones are large. Against films' etch rates it's 27 kJ/mol (30%) off for Si, Ge and their compounds, and 44 (54%) too low for metals' oxides. It orders only 24 of 35 clear pairs of films rightly, and wrongly makes nitride faster than silica in dilute HF, and Ge slower than Si in H₂O₂."], "members": [{"member": "Si(OH)₃–OSiH₃", "note": "Associative.", "ωB97M-V": 78.6, "PBE0-D3(BJ)": 74.7, "r²SCAN-D4": 72.5, "LC-ωPBE-D3(BJ)": 74.5, "CCSD(T)": 85.0, "ωB97M-V in C-PCM": 76.1}, {"member": "Si(OSiH₃)(OH)₂–OSiH₃", "note": "Associative.", "ωB97M-V": 78.5, "PBE0-D3(BJ)": 75.0, "r²SCAN-D4": 72.6, "LC-ωPBE-D3(BJ)": 74.2, "ωB97M-V in C-PCM": 76.5}], "agreement": {"margin": 4.0, "all methods": {"on_each_member's_sign": {"agree": 2, "disagree": 0}, "on_each_pair's_order": {"agree": 0, "disagree": 0, "too_close_to_tell": 1}}, "PBE0-D3(BJ) against ωB97M-V": {"on_each_member's_sign": {"agree": 2, "disagree": 0}, "on_each_pair's_order": {"agree": 0, "disagree": 0, "too_close_to_tell": 1}, "mean_difference": -3.7, "mean_absolute_difference_as_percent_of_the_mean_size": 4.7, "mean_absolute_difference_in_changes_between_members_as_percent_of_their_mean_size": null}, "r²SCAN-D4 against ωB97M-V": {"on_each_member's_sign": {"agree": 2, "disagree": 0}, "on_each_pair's_order": {"agree": 0, "disagree": 0, "too_close_to_tell": 1}, "mean_difference": -6.0, "mean_absolute_difference_as_percent_of_the_mean_size": 7.6, "mean_absolute_difference_in_changes_between_members_as_percent_of_their_mean_size": null}, "LC-ωPBE-D3(BJ) against ωB97M-V": {"on_each_member's_sign": {"agree": 2, "disagree": 0}, "on_each_pair's_order": {"agree": 0, "disagree": 0, "too_close_to_tell": 1}, "mean_difference": -4.2, "mean_absolute_difference_as_percent_of_the_mean_size": 5.3, "mean_absolute_difference_in_changes_between_members_as_percent_of_their_mean_size": null}, "ωB97M-V in C-PCM against ωB97M-V": {"on_each_member's_sign": {"agree": 2, "disagree": 0}, "on_each_pair's_order": {"agree": 0, "disagree": 0, "too_close_to_tell": 1}, "mean_difference": -2.25, "mean_absolute_difference_as_percent_of_the_mean_size": 2.9, "mean_absolute_difference_in_changes_between_members_as_percent_of_their_mean_size": null}}}, {"quantity": "the path's highest free energy above the separate reactants at 25 °C, in kJ/mol", "methods_and_checks": ["Each cluster is a free molecule, whose name gives the bond that breaks after a dash, or as atoms 1 and 2 of its SMILES, and one step's rate isn't a film's etch rate. The functionals' values are def2-TZVPD single points by PySCF 2.15.1, in SMD water unless another continuum is named, on B3LYP-D4's structures, which a learned potential proposed, and with B3LYP-D4's vibrations. Any CCSD(T) is Psi4 1.11's DLPNO, with MP2's correction to the basis limit and ωB97M-V's solvation. The separate reactants are the cluster alone, and the etchant with its waters, each at 1 mol/L but for water, which is pure. Every method's barrier is along the path whose top is the lowest found by ωB97M-V, though it may start from a minimum beside that path, and every method's highest free energy is on that same path, which needn't be the lowest by the other methods. These calculations missed their check against measurements. ωB97M-V's barriers are 13 kJ/mol (17%) off on average for molecules in water, and order 49 of 53 clearly different pairs rightly, but its differences are about as far off as the measured ones are large. Against films' etch rates it's 27 kJ/mol (30%) off for Si, Ge and their compounds, and 44 (54%) too low for metals' oxides. It orders only 24 of 35 clear pairs of films rightly, and wrongly makes nitride faster than silica in dilute HF, and Ge slower than Si in H₂O₂."], "members": [{"member": "Si(OH)₃–OSiH₃", "ωB97M-V": 78.6, "PBE0-D3(BJ)": 74.7, "r²SCAN-D4": 72.5, "LC-ωPBE-D3(BJ)": 74.5, "CCSD(T)": 85.0, "ωB97M-V in C-PCM": 76.1}, {"member": "Si(OSiH₃)(OH)₂–OSiH₃", "ωB97M-V": 78.5, "PBE0-D3(BJ)": 75.0, "r²SCAN-D4": 72.6, "LC-ωPBE-D3(BJ)": 74.2, "ωB97M-V in C-PCM": 76.5}], "agreement": {"margin": 4.0, "all methods": {"on_each_member's_sign": {"agree": 2, "disagree": 0}, "on_each_pair's_order": {"agree": 0, "disagree": 0, "too_close_to_tell": 1}}, "PBE0-D3(BJ) against ωB97M-V": {"on_each_member's_sign": {"agree": 2, "disagree": 0}, "on_each_pair's_order": {"agree": 0, "disagree": 0, "too_close_to_tell": 1}, "mean_difference": -3.7, "mean_absolute_difference_as_percent_of_the_mean_size": 4.7, "mean_absolute_difference_in_changes_between_members_as_percent_of_their_mean_size": null}, "r²SCAN-D4 against ωB97M-V": {"on_each_member's_sign": {"agree": 2, "disagree": 0}, "on_each_pair's_order": {"agree": 0, "disagree": 0, "too_close_to_tell": 1}, "mean_difference": -6.0, "mean_absolute_difference_as_percent_of_the_mean_size": 7.6, "mean_absolute_difference_in_changes_between_members_as_percent_of_their_mean_size": null}, "LC-ωPBE-D3(BJ) against ωB97M-V": {"on_each_member's_sign": {"agree": 2, "disagree": 0}, "on_each_pair's_order": {"agree": 0, "disagree": 0, "too_close_to_tell": 1}, "mean_difference": -4.2, "mean_absolute_difference_as_percent_of_the_mean_size": 5.3, "mean_absolute_difference_in_changes_between_members_as_percent_of_their_mean_size": null}, "ωB97M-V in C-PCM against ωB97M-V": {"on_each_member's_sign": {"agree": 2, "disagree": 0}, "on_each_pair's_order": {"agree": 0, "disagree": 0, "too_close_to_tell": 1}, "mean_difference": -2.25, "mean_absolute_difference_as_percent_of_the_mean_size": 2.9, "mean_absolute_difference_in_changes_between_members_as_percent_of_their_mean_size": null}}}, {"quantity": "the free energy of the whole reaction with the neutral reagent, between separate molecules with no explicit water at 25 °C, in kJ/mol", "methods_and_checks": ["Each cluster is a free molecule, whose name gives the bond that breaks after a dash, or as atoms 1 and 2 of its SMILES, and one step's rate isn't a film's etch rate. The functionals' values are def2-TZVPD single points by PySCF 2.15.1, in SMD water unless another continuum is named, on B3LYP-D4's structures, which a learned potential proposed, and with B3LYP-D4's vibrations. Any CCSD(T) is Psi4 1.11's DLPNO, with MP2's correction to the basis limit and ωB97M-V's solvation. The separate reactants are the cluster alone, and the etchant with its waters, each at 1 mol/L but for water, which is pure.", "Against eight measured equilibria, ωB97M-V's net reactions are 28 kJ/mol (109%) too favourable for the four in which HF replaces a borate's OH, and 6 (47%) off on average for the rest."], "members": [{"member": "Si(OH)₃–OSiH₃", "ωB97M-V": 12.1, "PBE0-D3(BJ)": 12.0, "r²SCAN-D4": 12.3, "LC-ωPBE-D3(BJ)": 12.2, "CCSD(T)": 12.9, "ωB97M-V in C-PCM": 11.0}, {"member": "Si(OSiH₃)(OH)₂–OSiH₃", "ωB97M-V": 14.0, "PBE0-D3(BJ)": 14.1, "r²SCAN-D4": 15.2, "LC-ωPBE-D3(BJ)": 12.8, "CCSD(T)": 15.6, "ωB97M-V in C-PCM": 17.2}], "agreement": {"margin": 4.0, "all methods": {"on_each_member's_sign": {"agree": 2, "disagree": 0}, "on_each_pair's_order": {"agree": 0, "disagree": 0, "too_close_to_tell": 1}}, "PBE0-D3(BJ) against ωB97M-V": {"on_each_member's_sign": {"agree": 2, "disagree": 0}, "on_each_pair's_order": {"agree": 0, "disagree": 0, "too_close_to_tell": 1}, "mean_difference": 0.0, "mean_absolute_difference_as_percent_of_the_mean_size": 0.8, "mean_absolute_difference_in_changes_between_members_as_percent_of_their_mean_size": null}, "r²SCAN-D4 against ωB97M-V": {"on_each_member's_sign": {"agree": 2, "disagree": 0}, "on_each_pair's_order": {"agree": 0, "disagree": 0, "too_close_to_tell": 1}, "mean_difference": 0.7, "mean_absolute_difference_as_percent_of_the_mean_size": 5.4, "mean_absolute_difference_in_changes_between_members_as_percent_of_their_mean_size": null}, "LC-ωPBE-D3(BJ) against ωB97M-V": {"on_each_member's_sign": {"agree": 2, "disagree": 0}, "on_each_pair's_order": {"agree": 0, "disagree": 0, "too_close_to_tell": 1}, "mean_difference": -0.55, "mean_absolute_difference_as_percent_of_the_mean_size": 5.0, "mean_absolute_difference_in_changes_between_members_as_percent_of_their_mean_size": null}, "CCSD(T) against ωB97M-V": {"on_each_member's_sign": {"agree": 2, "disagree": 0}, "on_each_pair's_order": {"agree": 0, "disagree": 0, "too_close_to_tell": 1}, "mean_difference": 1.2, "mean_absolute_difference_as_percent_of_the_mean_size": 9.2, "mean_absolute_difference_in_changes_between_members_as_percent_of_their_mean_size": null}, "ωB97M-V in C-PCM against ωB97M-V": {"on_each_member's_sign": {"agree": 2, "disagree": 0}, "on_each_pair's_order": {"agree": 0, "disagree": 0, "too_close_to_tell": 1}, "mean_difference": 1.05, "mean_absolute_difference_as_percent_of_the_mean_size": 16.5, "mean_absolute_difference_in_changes_between_members_as_percent_of_their_mean_size": null}}}]}